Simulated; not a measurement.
{"formula": "Ca2Pd2In", "space_group": "C2/c", "property": "Seebeck coefficient against doping and temperature", "of": {"carriers": "holes"}, "method": {"name": "Boltzmann equation at a constant relaxation time, on r²SCAN's bands with spin–orbit coupling", "program": "The DFT code and BoltzTraP2 26.3.1", "known_error": "In our tests on six undoped semimetals at 300 K, it had the wrong sign in four, and missed the measured coefficients by 9 to 177 μV/K. In later tests with the DFT code on ScAs and WSi₂, whose bands overlap by over 1 eV, it had the right signs, and missed their small coefficients by up to 7 μV/K. Our only test on a doped crystal whose bands overlap by over 0.1 eV in r²SCAN was Cu₃SbSe₄, which is really a semiconductor, and there it missed measured coefficients by up to 340 μV/K."}, "notes": ["Each mass is that of one parabolic band with as many holes and the same conductivity or Seebeck coefficient. Those are of the holes alone, and count the undoped crystal's own among them.", "The values without an axis are for grains of all orientations side by side. In so low a symmetry the axes are the conductivity's principal ones, which are found anew at each doping and temperature.", "While one sign of carrier conducts, the coefficient depends on how the relaxation time changes with energy, and not on its length. The second set of values has scattering in proportion to the density of states, which in doped crystals missed measurements by more, nearly always falling short, and sometimes had the wrong sign. Among undoped semimetals it had the measured sign in CoSi, NbP, NbAs, TaAs and ScAs, but on r²SCAN's bands not in Fe₂VAl.", "Doping only moves the Fermi level in the static crystal's bands, which is crude at 10²¹ per cm³. Phonon drag and polarons are left out, and whether the crystal can be so doped or so heated isn't calculated."], "caution": "Some of these results are doubtful; see the notes after them.", "structure": {"cell": {"a": 10.15, "b": 5.73, "c": 8.159, "beta": 104.76}, "sites": [["Ca", "8f", 0.1489, 0.1472, 0.1494], ["Pd", "8f", 0.1337, 0.362, 0.5028], ["In", "4e", 0, 0.652, 0.25]], "relaxed_in": "r²SCAN", "starting_structure": "a calculated one from the Materials Project"}, "values": {"seebeck_coefficient_microvolt_per_K": null}, "ground_state": {"method": "r²SCAN", "program": "dft", "energy_above_hull_meV_per_atom": 0, "magnetic_order": "none"}, "notes_on_the_results": {"notes": ["The interpolation misses further points by about 17 meV, which is more than our check allows. So the figures are only a guide, and aren't counted as this crystal's values.", "The undoped crystal's own electrons and holes change the coefficient by 10 μV/K or more up to 10²¹ per cm³ at 300 K, up to 10²¹ at 600 K and up to 10²¹ at 900 K, and the second set's often at heavier doping and lower temperature too. Those values hang on the overlap, and on giving electrons and holes the same relaxation time.", "The bands have an overlap of 0.86 eV, against an overlap of 0.76 eV without spin–orbit coupling. A narrow gap or an overlap can change much with the method, and these results with it.", "Within 0.3 eV of their top, the valence bands have maxima at a point near k = (0, 0.06, 0.13) (4 valleys) and at the zone-boundary point k = (0, 0, 0.5) (one valley, 0.10 eV lower). Here k is in the reciprocal axes of the conventional cell. Valleys with a barrier of under 15 meV between them count as one.", "BoltzTraP2 interpolated the bands from 716 k-points that symmetry leaves distinct, and misses further points in and around the overlap by about 17 meV.", "If the real crystal has a gap, even HSE06 may leave it too narrow or closed, since the structure was relaxed without one, which can move the bonds that set it.", "The undoped values hang on the overlap, and the coefficient above all on the assumption that electrons and holes have the same relaxation time. At 300, 600 and 900 K the two sets disagree even in its sign, so the bands alone don't settle it.", "The highest power factor is sought among the dopings of 10¹⁷ to 10²¹ per cm³ that give the coefficient the carriers' own sign, and leave the Fermi level within 0.5 eV of the overlap. At 300, 600 and 900 K it is still rising at one of those limits. At 300, 600 and 900 K its coefficient is under 100 μV/K in size, so the carriers' own conduction of heat would leave a poor thermoelectric."]}, "run_times": {"this_property": ["r²SCAN+SOC single point with band energies, 6 runs (10 atoms, 240 k-points): from 40 s (bands at 57 k-points) to 78 s (bands at 149 k-points) on 16 vCPUs (AMD EPYC), summing to 5.8 min.", "BoltzTraP2, band interpolation and Boltzmann transport (10 atoms, 11 bands, 716 irreducible k-points): 32 s on 4 vCPUs (AMD EPYC).", "BoltzTraP2, band interpolation and search for valleys (10 atoms, 11 bands, 716 irreducible k-points): 26 s on 4 vCPUs (AMD EPYC).", "Together these used 96 vCPU-minutes."]}}